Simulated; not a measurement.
{"series": "As on Te's site in different crystals", "what_changes": "the host, in order of its band gap", "about": "These values are gathered from the members' own records, and the series may have further members that aren't given here. A pair of members is compared in the methods that have both. The methods disagree on it if two put it in opposite orders, each by more than any stated margin, and it's otherwise too close to tell if one is within that margin. Signs are counted likewise. A percentage is null where the mean size is within the margin. Agreement between methods doesn't show that they're right.", "quantities": [{"quantity": "the donor level, at which it stops being positive, in eV below the conduction-band bottom", "methods_and_checks": ["Each member is one guest atom in a supercell at one k-point, corrected for the cell's size, and usually by a larger cell in r²SCAN, which in narrow gaps has four. With VASP its structures were searched for in PBEsol and relaxed in r²SCAN, with rVV10 where that is named. The hybrids HSE06 and DD-RSH-CAM, in our DFT code, start mainly from those and from each other's, and r²SCAN's levels are set against HSE06's band edges, so the three aren't independent. Spin–orbit coupling is left out. Where an element has several sites, members may be on different ones. A value that isn't settled is left out, and the members' own records have further doubts. On 104 measured levels r²SCAN was 14% of the gap off on average, which passed our mark. It missed on 3d metals on a site and in Ge. On 105 measured levels HSE06 was 13% of the gap off on average, which passed our mark. It missed on 3d metals on a site, on interstitials and in Ge. On 98 measured levels DD-RSH-CAM was 16% of the gap off on average, which passed our mark. It missed on 3d metals on a site, on interstitials, in Ge, on single acceptors, on interstitial hydrogen and on 3d metals. The tests of the method as it's run here weren't blind: the calculation, and our rules for which values count, were refined after results on those cases had been seen, though nothing was fitted to them. In earlier blind tests against measurement, all three passed our mark on hydrogen and missed it on single donors, and r²SCAN passed it on 3d metals and missed it on single acceptors. A level in the gap is never negative, so the tally of signs says nothing here."], "members": [{"member": "Sb2Te3 (R-3m)", "note": "None was found in each method."}, {"member": "Te (P3_121)", "note": "None was found in each method."}, {"member": "BiSbTe3 (P2/m)", "note": "None was found in each method."}, {"member": "GeTe (R3m)", "note": "None was found in each method."}, {"member": "Bi3SbTe6 (R-3m)", "note": "None was found in each method."}, {"member": "Bi2Te3 (R-3m)", "note": "It is (+1/−1) in HSE06. None was found in r²SCAN+rVV10 and DD-RSH-CAM.", "HSE06": 0.85}, {"member": "MoTe2 (P6_3/mmc)", "note": "None was found in r²SCAN+rVV10. None is counted, though there may be one, in HSE06 and DD-RSH-CAM."}, {"member": "CdTe (F-43m)", "note": "None is counted, though there may be one, in r²SCAN+rVV10 and HSE06. It has no larger supercell.", "DD-RSH-CAM": 1.87}, {"member": "ZnTe (F-43m)", "note": "None was found in r²SCAN+rVV10 and HSE06. It isn't settled in DD-RSH-CAM."}, {"member": "Mg3CdTe4 (P-43m)", "note": "It is (+1/−1) in HSE06. It isn't settled in r²SCAN+rVV10.", "HSE06": 2.14, "DD-RSH-CAM": 2.46}, {"member": "TeO2 (P4_12_12)", "note": "It is (+1/−1) in each method.", "r²SCAN": 2.77, "HSE06": 2.78, "DD-RSH-CAM": 3.03}], "agreement": {"margin": 0.05, "all methods": {"on_each_member's_sign": {"agree": 2, "disagree": 0}, "on_each_pair's_order": {"agree": 1, "disagree": 0}}, "DD-RSH-CAM against HSE06": {"on_each_member's_sign": {"agree": 2, "disagree": 0}, "on_each_pair's_order": {"agree": 1, "disagree": 0}, "mean_difference": 0.285, "mean_absolute_difference_as_percent_of_the_mean_size": 11.6, "mean_absolute_difference_in_changes_between_members_as_percent_of_their_mean_size": 10.9}}}, {"quantity": "the acceptor level, at which it turns negative, in eV above the valence-band top", "methods_and_checks": ["Each member is one guest atom in a supercell at one k-point, corrected for the cell's size, and usually by a larger cell in r²SCAN, which in narrow gaps has four. With VASP its structures were searched for in PBEsol and relaxed in r²SCAN, with rVV10 where that is named. The hybrids HSE06 and DD-RSH-CAM, in our DFT code, start mainly from those and from each other's, and r²SCAN's levels are set against HSE06's band edges, so the three aren't independent. Spin–orbit coupling is left out. Where an element has several sites, members may be on different ones. A value that isn't settled is left out, and the members' own records have further doubts. On 104 measured levels r²SCAN was 14% of the gap off on average, which passed our mark. It missed on 3d metals on a site and in Ge. On 105 measured levels HSE06 was 13% of the gap off on average, which passed our mark. It missed on 3d metals on a site, on interstitials and in Ge. On 98 measured levels DD-RSH-CAM was 16% of the gap off on average, which passed our mark. It missed on 3d metals on a site, on interstitials, in Ge, on single acceptors, on interstitial hydrogen and on 3d metals. The tests of the method as it's run here weren't blind: the calculation, and our rules for which values count, were refined after results on those cases had been seen, though nothing was fitted to them. In earlier blind tests against measurement, all three passed our mark on hydrogen and missed it on single donors, and r²SCAN passed it on 3d metals and missed it on single acceptors. A level in the gap is never negative, so the tally of signs says nothing here."], "members": [{"member": "Sb2Te3 (R-3m)", "note": "A hydrogen-like model gives it in each method.", "r²SCAN+rVV10": 0.0, "HSE06": 0.0, "DD-RSH-CAM": 0.0}, {"member": "Te (P3_121)", "note": "A hydrogen-like model gives it in each method.", "r²SCAN+rVV10": 0.0, "HSE06": 0.0, "DD-RSH-CAM": 0.0}, {"member": "BiSbTe3 (P2/m)", "note": "A hydrogen-like model gives it in each method.", "r²SCAN+rVV10": 0.0, "HSE06": 0.0, "DD-RSH-CAM": 0.0}, {"member": "GeTe (R3m)", "note": "A hydrogen-like model gives it in each method.", "r²SCAN+rVV10": 0.0, "HSE06": 0.0, "DD-RSH-CAM": 0.0}, {"member": "Bi3SbTe6 (R-3m)", "note": "A hydrogen-like model gives it in each method.", "r²SCAN+rVV10": 0.0, "HSE06": 0.0, "DD-RSH-CAM": 0.0}, {"member": "Bi2Te3 (R-3m)", "note": "It is (+1/−1) in HSE06. A hydrogen-like model gives it in r²SCAN+rVV10 and DD-RSH-CAM.", "r²SCAN+rVV10": 0.0, "HSE06": 0.01, "DD-RSH-CAM": 0.0}, {"member": "MoTe2 (P6_3/mmc)", "note": "It is probably shallower than is given in r²SCAN+rVV10. A spread carrier makes it less sure in HSE06 and DD-RSH-CAM.", "r²SCAN+rVV10": 0.11, "HSE06": 0.23, "DD-RSH-CAM": 0.25}, {"member": "CdTe (F-43m)", "note": "It isn't settled in r²SCAN+rVV10. It has no larger supercell.", "HSE06": 0.26, "DD-RSH-CAM": 0.42}, {"member": "ZnTe (F-43m)", "note": "A hydrogen-like model gives it in r²SCAN+rVV10. A spread carrier makes it less sure in HSE06. It isn't settled in DD-RSH-CAM.", "r²SCAN+rVV10": 0.07, "HSE06": 0.22}, {"member": "Mg3CdTe4 (P-43m)", "note": "It is (+1/−1) in HSE06. It rests on a trapped carrier's orbital in r²SCAN+rVV10.", "r²SCAN+rVV10": 0.87, "HSE06": 0.61, "DD-RSH-CAM": 0.91}, {"member": "TeO2 (P4_12_12)", "note": "It is (+1/−1) in each method.", "r²SCAN": 1.39, "HSE06": 1.41, "DD-RSH-CAM": 1.94}], "agreement": {"margin": 0.05, "all methods": {"on_each_member's_sign": {"agree": 5, "disagree": 0, "too_close_to_tell": 6}, "on_each_pair's_order": {"agree": 36, "disagree": 0, "too_close_to_tell": 17}}, "DD-RSH-CAM against HSE06": {"on_each_member's_sign": {"agree": 4, "disagree": 0, "too_close_to_tell": 6}, "on_each_pair's_order": {"agree": 29, "disagree": 0, "too_close_to_tell": 16}, "mean_difference": 0.1, "mean_absolute_difference_as_percent_of_the_mean_size": 40.5, "mean_absolute_difference_in_changes_between_members_as_percent_of_their_mean_size": 41.2}, "r²SCAN+rVV10 against HSE06": {"on_each_member's_sign": {"agree": 3, "disagree": 0, "too_close_to_tell": 6}, "on_each_pair's_order": {"agree": 20, "disagree": 0, "too_close_to_tell": 16}, "mean_difference": -0.00222, "mean_absolute_difference_as_percent_of_the_mean_size": 50.5, "mean_absolute_difference_in_changes_between_members_as_percent_of_their_mean_size": 56.4}}}, {"quantity": "formation energy from the elements at 0 K, with the Fermi level in mid-gap, in eV", "methods_and_checks": ["The guest comes from its element at 0 K, and any atom that it replaces returns to its own, so no compound limits their chemical potentials. The Fermi level is in the middle of HSE06's gap, and each method has its own lowest charge there. The elements have r²SCAN's structures and magnetic orders in each method, but for weak moments and moves worth under 0.05 eV, and any change that r²SCAN found in a larger supercell is added in each. Unless it's noted otherwise, the r²SCAN and rev-vdW-DF2 values are VASP's, shifted by our DFT code's difference from it on single points in r²SCAN. The HSE06 value comes from the same code and supercells as its levels, with no dispersion forces. The rev-vdW-DF2 value comes from single points in VASP on r²SCAN's structures and spins, at each charge within 0.5 eV of the lowest in r²SCAN. HSE06's and rev-vdW-DF2's formation energies haven't been checked against measurements."], "members": [{"member": "Sb2Te3 (R-3m)", "r²SCAN+rVV10": 0.31, "HSE06": 0.31, "rev-vdW-DF2": 0.23}, {"member": "Te (P3_121)", "r²SCAN+rVV10": 0.38, "HSE06": 0.39, "rev-vdW-DF2": 0.35}, {"member": "BiSbTe3 (P2/m)", "r²SCAN+rVV10": 0.57, "HSE06": 0.57, "rev-vdW-DF2": 0.48}, {"member": "GeTe (R3m)", "r²SCAN+rVV10": 0.2, "HSE06": 0.23, "rev-vdW-DF2": 0.13}, {"member": "Bi3SbTe6 (R-3m)", "r²SCAN+rVV10": 0.7, "HSE06": 0.71, "rev-vdW-DF2": 0.59}, {"member": "Bi2Te3 (R-3m)", "r²SCAN+rVV10": 0.78, "HSE06": 0.79, "rev-vdW-DF2": 0.67}, {"member": "MoTe2 (P6_3/mmc)", "r²SCAN+rVV10": 0.57, "HSE06": 0.5, "rev-vdW-DF2": 0.5}, {"member": "CdTe (F-43m)", "note": "It has no larger supercell.", "r²SCAN+rVV10": 1.26, "HSE06": 1.33, "rev-vdW-DF2": 1.07}, {"member": "ZnTe (F-43m)", "r²SCAN+rVV10": 0.55, "HSE06": 0.6, "rev-vdW-DF2": 0.37}, {"member": "Mg3CdTe4 (P-43m)", "r²SCAN+rVV10": 1.44, "HSE06": 1.48, "rev-vdW-DF2": 1.24}, {"member": "TeO2 (P4_12_12)", "r²SCAN": -0.06, "HSE06": -0.29, "rev-vdW-DF2": -0.12}], "agreement": {"margin": 0.1, "all methods": {"on_each_member's_sign": {"agree": 10, "disagree": 0, "too_close_to_tell": 1}, "on_each_pair's_order": {"agree": 47, "disagree": 0, "too_close_to_tell": 8}}, "rev-vdW-DF2 against HSE06": {"on_each_member's_sign": {"agree": 11, "disagree": 0}, "on_each_pair's_order": {"agree": 47, "disagree": 0, "too_close_to_tell": 8}, "mean_difference": -0.101, "mean_absolute_difference_as_percent_of_the_mean_size": 20.1, "mean_absolute_difference_in_changes_between_members_as_percent_of_their_mean_size": 24.6}, "r²SCAN+rVV10 against HSE06": {"on_each_member's_sign": {"agree": 10, "disagree": 0}, "on_each_pair's_order": {"agree": 39, "disagree": 0, "too_close_to_tell": 6}, "mean_difference": -0.015, "mean_absolute_difference_as_percent_of_the_mean_size": 4.2, "mean_absolute_difference_in_changes_between_members_as_percent_of_their_mean_size": 8.9}}}]}